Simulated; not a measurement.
{"formula": "CsSrScBr6", "space_group": "P-31c", "property": "electric field gradients and quadrupole couplings", "method": {"name": "r²SCAN+rVV10", "program": "dft", "known_error": "In our tests on 74 crystals, 83 quadrupole couplings of various elements lay typically 10% from the measured ones, and within 25% four times in five, though small ones can be far off."}, "notes": ["The gradients are for atoms at rest. Vzz is the tensor's principal value of largest size. A coupling is the size of eQVzz/h, for the isotope's tabulated quadrupole moment Q (Stone, IAEA, INDC(NDS)-0833, 2021).", "The remaining notes are on the crystal's structure and ground state.", "The gap of a halide in r²SCAN+rVV10 is typically 25 to 35% too narrow, by our tests."], "values": {"sites": {"Cs": {"Vzz_1e21_V_per_m2": -2.11, "asymmetry": 0.0, "isotope": "133Cs", "quadrupole_coupling_size_MHz": 0.175, "highest_NQR_line_MHz": 0.038}, "Sr": {"Vzz_1e21_V_per_m2": 2.18, "asymmetry": 0.0, "isotope": "87Sr", "quadrupole_coupling_size_MHz": 16.1, "highest_NQR_line_MHz": 2.68}, "Sc": {"Vzz_1e21_V_per_m2": -0.44, "asymmetry": 0.0, "isotope": "45Sc", "quadrupole_coupling_size_MHz": 2.32, "highest_NQR_line_MHz": 0.497}, "Br": {"Vzz_1e21_V_per_m2": 11.4, "asymmetry": 0.48, "Vzz_axis": "towards a neighbouring Sc", "isotope": "79Br", "quadrupole_coupling_size_MHz": 84.8, "highest_NQR_line_MHz": 44.0}}}, "structure": {"cell": {"a": 7.49, "c": 14.992}, "sites": [["Cs", "2b", 0, 0, 0], ["Sr", "2c", "1/3", "2/3", 0.25], ["Sc", "2d", "2/3", "1/3", 0.25], ["Br", "12i", 0.037, 0.3922, 0.6447]], "relaxed_in": "r²SCAN+rVV10", "starting_structure": "a calculated one from the Alexandria database"}, "ground_state": {"method": "r²SCAN+rVV10", "program": "dft", "energy_above_hull_meV_per_atom": 70, "magnetic_order": "none"}, "notes_on_the_results": {"notes": ["By Löwdin's projections, Br's p orbital along the axis of Vzz holds 1.75 electrons, and the two across it 1.85 each on average. These counts move charge from anions to cations, so they compare only between sites with like neighbours, and to about 0.03 electron. In our tests an imbalance of under 0.2 electron followed the gradient poorly."]}, "run_times": {"this_property": ["r²SCAN+rVV10 single point with electric field gradients (18 atoms, 75 k-points): 16 s on 16 vCPUs (Intel Xeon).", "r²SCAN+rVV10 single point (18 atoms, 75 k-points): 8 s on 16 vCPUs (AMD EPYC).", "Together these used 6.4 vCPU-minutes."]}}